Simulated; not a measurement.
{"formula": "Sc3Rh", "space_group": "Pnma", "property": "magnetic ground state among collinear orders", "method": {"name": "r²SCAN", "program": "dft", "known_error": "On metals with no moment on V to Ni or in an f shell in our tests, it told rightly whether a magnet has a net moment or is an antiferromagnet in 4 of 7, gave moments to 7 of 18 that have no magnetic order, and made weak magnets' moments several times too large. Its competing phases and elements may have used any of our builds. Put on one zero, their energies agreed within 0.13 meV per atom in nine of ten, but about one magnetic run in fifty ended in another state."}, "structure": {"cell": {"a": 6.642, "b": 8.48, "c": 6.061}, "sites": [["Sc", "4c", 0.0333, 0.25, 0.1043], ["Sc", "8d", 0.1806, 0.0563, 0.6817], ["Rh", "4c", 0.4024, 0.25, 0.9732]], "relaxed_in": "r²SCAN", "starting_structure": "a calculated one, made by putting other elements into a structure from the Materials Project or the Crystallography Open Database and relaxing it with the learned potential PET-OMat"}, "values": {"magnetic_order": "none", "kind_of_order_is_decided_in_this_method": true, "net_moment_μB_per_formula_unit": 0.0}, "ground_state": {"method": "r²SCAN", "program": "dft", "energy_above_hull_meV_per_atom": 9}, "notes_on_the_results": {"notes": ["No lower state came from starting with parallel or opposed spins."]}}